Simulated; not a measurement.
{"formula": "BaPdPtSn2", "space_group": "I-4m2", "property": "optical response and colour of a metal", "method": {"name": "r²SCAN", "program": "dft", "known_error": "In our tests on 21 metals, its reflectance near 633 nm missed the measured one by 4 percentage points in the median, but by 19 to 28 in copper, TiN and AuAl₂, and in an earlier test by 38 in VN."}, "notes": ["The spectrum is that of independent particles, without local fields or spin–orbit coupling. The free electrons' damping isn't calculated, but taken as 0.1 eV. The transitions between bands are smeared by 0.1 eV, and their lifetimes, which would smooth peaks and dips, are left out.", "A reflectance is a flat surface's at normal incidence, and the colour is that of its mirror reflection in daylight. They and ε are means over polarisations. The film is free-standing and has that mean ε, and the sunlight is AM1.5G. The sphere is far smaller than the wavelength, and a value for a range is a mean over photon energy. The dip is the lowest clear local minimum from 390 to 750 nm, and its place is only rough.", "The lowest plasmon is taken as the first energy at which ε₁ rises through zero with an ε₂ under 2, or under 5 if that zero is sharp. The strongest peak of energy loss can lie far higher. Over 8 eV ε₁ often grazes zero, so the plasmon can be many eV wide, and another zero could have counted. Its energy hasn't been tested against measurement."], "caution": "The crystal's structure or ground state is in some doubt; see the notes after the results.", "structure": {"cell": {"a": 4.789, "c": 11.073}, "sites": [["Ba", "2a", 0, 0, 0], ["Pd", "2c", 0, 0.5, 0.25], ["Pt", "2d", 0, 0.5, 0.75], ["Sn", "4e", 0, 0, 0.3569]], "relaxed_in": "r²SCAN", "starting_structure": "a calculated one from the Alexandria database"}, "values": {"unscreened_plasma_energy_of_free_electrons_eV": 4.67, "least_unscreened_plasma_energy_over_polarisations_eV": 4.21, "polarisation_of_plasmon_and_onset": "across c", "lowest_plasmon_eV": 11.11, "interband_onset_eV": null, "reflectance_percent": {"450 nm": 39, "550 nm": 35, "633 nm": 53, "650 nm": 55}, "permittivity_at_633_nm": {"ε1": -3.6, "ε2": 8.9}, "dip_in_reflectance": {"wavelength_nm": 540, "reflectance_percent": 35}, "interband_ε2": {"0.5 eV": 34, "0.75 eV": 23, "1 eV": 18, "1.25 eV": 17, "1.5 eV": 15, "2 eV": 8.3, "3 eV": 8.1, "5 eV": 7.1}, "plasmonic_quality_−ε1/ε2_at_633_nm": 0.41, "colour_CIELAB": {"L*": 69, "a*": 12, "b*": 1, "C*": 12}, "sunlight_absorbed_by_an_opaque_piece_percent": 44, "daylight_through_a_10_nm_film_percent": 47, "width_of_hyperbolic_range_eV": 0.0, "absorption_of_a_small_sphere_in_water_um2_per_um3": {"400 to 700 nm": 26, "700 to 1350 nm": 7.9}, "mean_interband_ε2_from_800_to_2500_nm": 19}, "ground_state": {"method": "r²SCAN", "program": "dft", "energy_above_hull_meV_per_atom": 68, "magnetic_order": "none"}, "notes_on_the_results": {"notes": ["The free electrons' plasma energy is 4.67 eV (4.9 across c and 4.2 along c). The plasmon is given for light polarised across c, where the crystal conducts best. That polarisation's ε₁ first rises through zero at 2.21 eV, but with an ε₂ of 8.2 that is too damped to count as a plasmon. The lowest zero that is sharp, or has little loss, is the plasmon at 11.11 eV.", "Up to 8 eV, the mean ε₂ of the transitions between bands has a local peak of 9.8 at 2.6 eV. For light polarised across c, the ε₂ of the transitions between bands is already over 1 at 0.3 eV, the lowest energy that is looked at, so no onset is given. A clear window, in which it stays under 1 just above the plasmon, is looked for only where the plasmon lies under 5 eV.", "At 633 nm, depending on the polarisation, it reflects 51% across c and 59% along c, a contrast of 8 points.", "Between 0.5 and 5 eV, a small sphere of it in water absorbs with its most prominent peak at 2.07 eV, where its cross-section for each volume is 32 μm² per μm³ and ε is −2.3 + 4.1i for the polarisation that absorbs most. By 5 eV that cross-section has risen further, to 55. The sphere's plasmon needs ε₁ near −3.5 and a small ε₂.", "From 3.24 eV to 4.18 eV, ε₁ is negative for one polarisation and positive for another, and that is the widest of several such stretches. But to count as hyperbolic it has to be larger in size than ε₂ in both, and no such range is 0.05 eV wide. Within that stretch it comes nearest at 3.96 eV, where ε is −0.55 + 6.9i across c and 4.5 + 5.4i along c.", "The remaining notes are on the crystal's structure and ground state.", "The crystal lies 68 meV per atom above another structure of this formula, one built by analogy with a form of BaPtAuSn₂, in space group P4/nmm."]}, "run_times": {"this_property": ["r²SCAN single point with independent-particle optics (5 atoms, 512 k-points, 90 bands, k·p interpolation between the k-points): 45 s on 4 vCPUs (AMD EPYC)."]}}